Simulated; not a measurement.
{"formula": "Sc3Zr3FeSb2", "space_group": "P-62m", "property": "Bader charges", "method": {"name": "r²SCAN, with Bader's analysis of the density", "program": "our DFT code", "known_error": "In our tests on over 100 crystals, our DFT code's and VASP's mean charges of an element differed by 0.01 e in the median, and by about 0.3 e at most, in perchlorates, where our DFT code's match a calculation with all the electrons."}, "notes": ["A Bader charge is not an oxidation state: in a salt it's usually smaller, and in an alloy it also counts how the atoms share the space.", "Our own script averages the atoms' charges, and gives any maximum of the density on a bond between two like atoms of a non-metal or metalloid to those atoms.", "Electrons between the atoms, as in an electride, count as an atom's unless the density has a maximum there.", "The values leave out spin–orbit coupling.", "The remaining notes are on the crystal's structure and ground state.", "r²SCAN puts the magnetic metals Cr, Fe and Co too low in energy beside many of their compounds, so one that has been made can seem unstable, most of all where that element is among its competing phases.", "r²SCAN can give a metal moments that are too large, or that the real one lacks, and can choose the wrong order."], "values": {"mean_charges_e": {"Sc": 1.4, "Zr": 0.77, "Fe": -2.54, "Sb": -1.99}, "mean_basin_volumes_Å3": {"Sc": 13.2, "Zr": 20.2, "Fe": 27.2, "Sb": 36.2}}, "structure": {"cell": {"a": 7.689, "c": 3.901}, "sites": [["Sc", "3f", 0.4001, 0, 0], ["Zr", "3g", 0.7675, 0, 0.5], ["Fe", "1a", 0, 0, 0], ["Sb", "2d", "1/3", "2/3", 0.5]], "relaxed_in": "r²SCAN", "starting_structure": "a calculated one from the Open Quantum Materials Database"}, "ground_state": {"method": "r²SCAN", "program": "our DFT code", "energy_above_hull_meV_per_atom": 51, "magnetic_order": "ferromagnetic"}, "run_times": {"this_property": ["Our DFT code, r²SCAN single point with Bader charges (9 atoms, 637 k-points, spin-polarised): 2.7 min on 4 vCPUs (AMD EPYC)."]}}